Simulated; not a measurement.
{"formula": "Zr4GaN2", "space_group": "Cmcm", "property": "relaxed structure and formation energy", "method": {"name": "r²SCAN", "program": "dft", "known_error": "On compounds other than oxides and halides in our tests, it missed measured formation enthalpies by 0.06 eV per atom and volumes by 1.6% on average. Its competing phases and elements may have used any of our builds. Put on one zero, their energies agreed within 0.13 meV per atom in nine of ten, but about one magnetic run in fifty ended in another state."}, "notes": ["A learned potential took the relaxation's first steps, and DFT finished it. No distortion of lower symmetry was looked for, except any that an order of spins or orbitals brings, so the crystal may be unstable against one.", "The hull is built from a list of measured and predicted phases of these elements, in the same method. Most of those were relaxed by a learned potential and then loosely by DFT, which in a few left the potential's cell as it was.", "In our tests the cohesive energies of 22 transition metals missed by 0.4 eV per atom on average, and a compound carries its elements' errors in proportion.", "The states at the Fermi level are averaged over about 0.1 eV.", "A label such as Zr1 counts that element's sites, in the structure's order.", "The formation energy is relative to ω-Zr (lower in r²SCAN than its usual form), α-Ga and N₂ molecules.", "Our list of phases has no other structure of this formula, so none was compared."], "values": {"formation_energy_eV_per_atom": -1.371, "energy_above_hull_meV_per_atom": 35, "cohesive_energy_eV_per_atom": 6.4, "band_gap_eV": 0.0, "states_at_fermi_level_per_eV_per_atom": 0.34, "unenhanced_sommerfeld_coefficient_mJ_per_K2_per_mol_of_atoms": 0.8, "density_g_per_cm3": 7.01, "volume_Å3_per_atom": 15.65, "magnetic_order": "none", "dimensions_of_bonding": 3, "is_polar": false, "nearest_neighbours_Å": {"Zr–N": 2.26, "Zr–Ga": 2.7}, "neighbours": {"Zr1": "4 N at 2.36 Å, 2 Ga at 3.15 Å and 12 Zr at 3.17 to 3.47 Å", "Zr2": "2 N at 2.26 Å (149° apart), 2 Ga at 2.70 Å and 10 Zr (4 at 3.14, 2 at 3.39 and 4 at 3.47 Å)", "Zr3": "3 N (1 at 2.27 and 2 at 2.28 Å), 2 Ga at 2.78 Å and 10 Zr at 2.98 to 3.39 Å", "Ga": "8 Zr (2 at 2.70, 4 at 2.78 and 2 at 3.15 Å)", "N": "6 Zr at 2.26 to 2.36 Å [NZr₆ octahedron, angles 82 to 97°]"}, "shortest_distances_of_other_pairs_Å": {"Ga–Ga": 3.39}, "lowest_mixture_of_other_formulas": [{"formula": "Zr3GaN", "space_group": "Cmcm", "share_of_atoms": 0.714, "formation_energy_eV_per_atom": -1.187, "structure_is_by_analogy": true}, {"formula": "ZrN", "space_group": "P6_3/mmc", "share_of_atoms": 0.286, "formation_energy_eV_per_atom": -1.953, "structure_is_from": "our own calculations"}], "energy_above_that_mixture_meV_per_atom": 35}, "structure": {"cell": {"a": 3.389, "b": 11.165, "c": 11.583}, "sites": [["Zr", "4a", 0, 0, 0], ["Zr", "4c", 0, 0.4218, 0.25], ["Zr", "8f", 0, 0.2618, 0.6054], ["Ga", "4c", 0, 0.11, 0.25], ["N", "8f", 0, 0.3671, 0.062]], "relaxed_in": "r²SCAN", "before_relaxation": {"source": "a calculated one from the Alexandria database", "space_group": "Cmcm", "cell": {"a": 3.409, "b": 11.206, "c": 11.669}, "sites": [["Zr", "4a", 0, 0, 0], ["Zr", "4c", 0, 0.4211, 0.25], ["Zr", "8f", 0, 0.2608, 0.6053], ["Ga", "4c", 0, 0.1104, 0.25], ["N", "8f", 0, 0.3666, 0.0619]]}}, "notes_on_the_results": {"notes": ["Through its 4 N, Zr1 shares edges with 4 Zr, and corners with 12 Zr (Zr–N–Zr 94 to 175°). Through its 2 N, Zr2 shares corners with 10 Zr (Zr–N–Zr 88 to 164°). Through its 3 N, Zr3 shares edges with 3 Zr, and corners with 9 Zr (Zr–N–Zr 88 to 175°). That count leaves out Ga.", "The ZrN in the mixture lies 16 meV per atom below a measured form, which is in space group Fm-3m (COD 1538058).", "The relaxed crystal is itself among the listed phases, one from Alexandria.", "No lower state came from starting with parallel spins."]}, "run_times": {"relaxation_and_ground_state": ["The learned potential PET-MAD, first guess at the structure, which DFT may not use (14 atoms): 12 s on 4 vCPUs (Intel Xeon).", "r²SCAN single point, 2 runs (14 atoms): 11 s (225 k-points, light settings) and 24 s (48 k-points, spin-polarised) on 4 vCPUs (AMD EPYC).", "r²SCAN single point, 3 runs (14 atoms): from 8 s (225 k-points, spin-polarised, light settings) to 11 s (450 k-points) on 16 vCPUs (AMD EPYC), summing to 29 s.", "r²SCAN relaxation, 2 runs (14 atoms): 11 s (192 k-points, 5 steps) and 14 s (450 k-points, 4 steps) on 16 vCPUs (AMD EPYC).", "r²SCAN single point with band energies (14 atoms, 192 k-points, bands at 206 k-points): 15 s on 16 vCPUs (AMD EPYC).", "Together these used 22 vCPU-minutes."]}}